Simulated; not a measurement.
{"formula": "TiSn(PO4)2", "space_group": "P2_1/m", "property": "effective masses", "method": {"name": "r²SCAN without spin–orbit coupling or phonons, as the bare bands' conductivity masses, averaged over each edge's carriers at 300 K", "program": "The DFT code and BoltzTraP2 26.3.1"}, "notes": ["A carrier's mass is the harmonic mean over directions.", "The distance to the next band is the least at one k-point, among the states within 0.1 eV of the edge.", "Values are capped at 50 mₑ. A heavier mass is only rough, and the interpolation's noise can make it far too light.", "Coordinates of k are in the reciprocal axes of the conventional cell.", "The remaining notes are on the crystal's structure and ground state.", "The gap in r²SCAN is typically 20 to 30% too narrow, by our tests."], "caution": "Some of these results are doubtful; see the notes after them.", "values": {"electron_mass_mₑ": 8.3, "electron_masses_by_direction_mₑ": {"along b": 5.2, "at 3° from a": 6.7, "at 3° from the normal to the ab plane": "over 50"}, "electron_density_of_states_mass_mₑ": 7.9, "effective_density_of_conduction_states_at_300_K_per_cm3": 5.6e+20, "conduction_bottom_at": "zone-boundary point k = (0.5, 0, 0)", "distance_to_the_next_conduction_band_eV": 0.0, "hole_mass_mₑ": 4.3, "hole_masses_by_direction_mₑ": {"along b": 2.3, "at 3° from a": 4.7, "at 3° from the normal to the ab plane": 16}, "hole_density_of_states_mass_mₑ": 6.6, "effective_density_of_valence_states_at_300_K_per_cm3": 4.2e+20, "valence_top_at": "near k = (0.49, 0.48, −0.01)", "distance_to_the_next_valence_band_eV": 0.0}, "structure": {"cell": {"a": 4.99, "b": 6.25, "c": 10.517, "beta": 100.52}, "sites": [["Ti", "2e", 0.1625, 0.25, 0.2021], ["Sn", "2e", 0.2719, 0.25, 0.6803], ["P", "2e", 0.8072, 0.25, 0.3752], ["P", "2e", 0.8806, 0.25, 0.8991], ["O", "2e", 0.1642, 0.25, 0.8662], ["O", "2e", 0.4986, 0.25, 0.3234], ["O", "2e", 0.867, 0.25, 0.5186], ["O", "2e", 0.9079, 0.25, 0.0488], ["O", "4f", 0.0543, 0.5675, 0.692], ["O", "4f", 0.28, 0.546, 0.1536]], "relaxed_in": "r²SCAN", "starting_structure": "a calculated one from the Alexandria database"}, "ground_state": {"method": "r²SCAN", "program": "dft", "energy_above_hull_meV_per_atom": 73, "magnetic_order": "none"}, "notes_on_the_results": {"notes": ["Electrons, whose edge lies at the zone-boundary point k = (0.5, 0, 0): 5.15 mₑ along b, 6.71 at 3° from a and 56 at 3° from the normal to the ab plane, with a harmonic mean of 8.31. Their density-of-states mass, with all bands and valleys, is 7.94 mₑ. At the edge's own wavevector, the next band lies 0.17 eV higher. Among the states within 0.1 eV of the edge, that vertical distance falls to zero.", "HSE06 puts the conduction bottom at zone-boundary point k = (0.5, 0, −0.5), so the electrons' masses may differ from these."], "on_the_method": {"known_error": "We have no test on bands as narrow as its electrons' and holes', whose masses depend strongly on the functional, and whose real carriers often hop as small polarons."}}, "run_times": {"this_property": ["r²SCAN single point with band energies, 5 runs (24 atoms, 30 k-points): from 11 s (bands at 67 k-points) to 26 s (bands at 320 k-points) on 16 vCPUs (AMD EPYC), summing to 92 s.", "r²SCAN single point with band energies (24 atoms, 30 k-points, bands at 1 k-point): 12 s on 4 vCPUs (AMD EPYC).", "BoltzTraP2, band interpolation and Boltzmann transport (24 atoms, 8 bands, 368 irreducible k-points): 5 s on 4 vCPUs (Intel Xeon).", "Together these used 26 vCPU-minutes."]}}